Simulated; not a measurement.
{"formula": "Ba2PdUO6", "space_group": "C2/m", "property": "spin–orbit splittings at the band edges", "method": {"name": "r²SCAN with spin–orbit coupling", "program": "dft", "known_error": "In our tests on 11 semiconductors with no atom heavier than tellurium, r²SCAN's split-off energies were typically 5% under the measured ones (in Carrier and Wei, arXiv:cond-mat/0403409), while its gaps are usually too narrow, and its spin splittings have had only one test against measurement (Sakano et al., arXiv:1205.3005)."}, "notes": ["The bands, and so the gap, were made self-consistent with spin–orbit coupling, with no atom moved.", "The crystal has an inversion, which with time reversal keeps every level twofold, so no band's spins are split.", "Coordinates of k are in the reciprocal axes of the conventional cell.", "The remaining notes are on the crystal's structure and ground state.", "Where empty 5f levels set the gap, that in r²SCAN can be far narrower than a hybrid functional's, and we haven't tested it against measurement.", "With spin–orbit coupling a gap in r²SCAN is usually too narrow, so it needn't be nearer the real one than the gap without."], "values": {"r²SCAN_gap_without_the_coupling_eV": 1.38, "r²SCAN_gap_with_the_coupling_eV": 1.22, "valence_top_at": "zone-boundary point k = (0, 0, 0.5)", "conduction_bottom_at": "zone-boundary point k = (0, 0, 0.5)", "valence_spin_splitting_meV": 0, "valence_spin_splitting_coefficient_α_eV_Å": 0, "conduction_spin_splitting_meV": 0, "conduction_spin_splitting_coefficient_α_eV_Å": 0}, "structure": {"cell": {"a": 11.361, "b": 5.724, "c": 5.703, "beta": 119.07}, "sites": [["Ba", "4i", 0.2472, 0, 0.7254], ["Pd", "2a", 0, 0, 0], ["U", "2d", 0, 0.5, 0.5], ["O", "4i", 0.3046, 0, 0.2314], ["O", "8j", 0.0479, 0.2431, 0.29]], "relaxed_in": "r²SCAN", "starting_structure": "a calculated one from the Alexandria database"}, "ground_state": {"method": "r²SCAN", "program": "dft", "energy_above_hull_meV_per_atom": 34, "magnetic_order": "none"}, "notes_on_the_results": {"notes": ["Without the coupling, neither edge is a threefold level that lies clear of the other bands, so no split-off energy is given."]}, "run_times": {"this_property": ["r²SCAN+SOC single point with band energies (10 atoms, 60 k-points, with a search for the band edges over many further k-points): 16 s on 16 vCPUs (Intel Xeon)."]}}